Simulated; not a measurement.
{"step": "CCHC(C)CHC* → CCHCCHC* + C*", "face": "Ru(10-11)", "about": "Part of a network of reactions for the thermal atomic layer deposition of Ru on itself. The slab was cut from the crystal at rev-vdW-DF2's lattice (a = 2.711, c = 4.276 Å), and is 6.5 Å thick, with its lowest 50% of atoms held. In rev-vdW-DF2 its surface energy is 10% above that of the lowest face that was tried, (0001). In rev-vdW-DF2's tests of this slab with Cl, CO and an adatom, a finer k-mesh than the energies' moved an energy of adsorption by up to 0.02 eV (1.0%), a wider cell (where the site was the same) by 0.008 eV (0.4%), and more held layers by 0.09 eV (4.8%), where the percentages are of those energies' mean size.", "method": "Plane-wave PAW DFT in our DFT code. rev-vdW-DF2 made the structures and vibrations, from starts that learned potentials proposed, and r²SCAN+rVV10, optB88-vdW and RPBE are single points on those structures. optB88-vdW is close kin to rev-vdW-DF2, so their agreement shows little, and RPBE has no dispersion, so it binds large fragments too weakly. A star marks what is adsorbed. Each fragment is alone in its cell on a clean face, where a film that grows is crowded and rough. Energies are electronic, with no zero-point energy unless they say so. The slab is Ru56, with its lowest 28 atoms held, in a cell of 0.93 nm² by 22.5 Å, with a dipole correction. Its k-mesh is 2×2 shifted for structures and 3×3 for energies, which are extrapolated from a Gaussian smearing of 0.2 eV. Each energy had a search for lower electronic states. rev-vdW-DF2's also tested for a magnet, and the other methods have spin only where it found one. Wavenumbers are with the slab held still, so by the reduced mass the stretch of a bond to one of its atoms is too low, by up to about half where that atom is much the lighter. Reactants and products are each at their lowest found, and apart, from runs that aren't among those timed here. Atoms count as bonded within 1.22 times the sum of their covalent radii plus 0.1 Å, and hollows of different stacking aren't told apart.", "search": "The learned potential PET-MAD began 18 scans and 40 guesses with the bonds half made, and refined the lowest, which it also tried at 24 other places. Another learned potential climbed from 32 copies of the lowest tops. DFT tried 1 of the lowest paths, and a lower one may exist. Moves between sites and conformers are taken to be faster than the step. One calculator jumped between all these structures, which is the likely cause of any warning on its trajectory's energy.", "known_errors": ["Against 15 barriers of small molecules on Ru, Rh, Ir and NiAl, derived from measurements (three are those of functionals that match molecular beams, one of them RPBE), the mean absolute error was 0.41 eV (46% of the mean size) in rev-vdW-DF2, 0.50 (55%) in r²SCAN+rVV10, 0.35 (39%) in optB88-vdW and 0.16 (18%) in RPBE. On average rev-vdW-DF2 put the 7 from the gas 0.56 eV (77%) too low, the 5 splittings on the surface 0.29 eV (31%) too low and the 3 recombinations 0.28 eV (22%) too high. In rev-vdW-DF2, 29 differences between them of over 0.2 eV (0.87 on average) were 58% off, and 86% had the right sign. So rev-vdW-DF2 missed our pass mark (0.2 eV and 25%, with differences under 50% off and 85% right in sign). RPBE met it. Trends between faces are barely tested. No measured case had a halogen, a precursor or a large ligand, or was on Mo or a silicide.", "A random 162 steps were searched again on PET-MAD alone, about three times as hard and from another seed. In rev-vdW-DF2 its top was over 0.1 eV lower (about 14% of a typical barrier) in 24, and that much higher in 11. Only 10 of the lower ones were converged saddles that lead to the products, and those were at most 0.5 eV lower.", "As a test of the program alone, VASP made r²SCAN+rVV10 single points on the same structures for 1099 steps of smaller fragments without spin. Its barriers differed from our DFT code's by a mean 0.004 eV (0.6% of their mean size), and by at most 0.03."], "outcome": "The top is a saddle that was converged on DFT's forces, with a negative curvature along its mode. DFT relaxations from its two sides gave the structures before and after it. Those could stop at 0.05 eV/Å, so either may be a shelf and no true minimum.", "top_above_the_reactants_eV": {"rev-vdW-DF2": 1.67, "r²SCAN+rVV10": 1.77, "optB88-vdW": 1.67, "RPBE": 1.66, "range": "0.11 eV, 6% of their mean size (0.10 eV without RPBE)"}, "reaction_energy_eV": {"rev-vdW-DF2": -0.12, "r²SCAN+rVV10": -0.23, "optB88-vdW": -0.04, "RPBE": -0.1, "range": "0.19 eV, 155% of their mean size (0.19 eV without RPBE)", "signs": "agree"}, "rates": {"about": "By transition-state theory, at kT/h over the highest in free energy of the top and the two sides, with no tunnelling, diffusion or count of equivalent paths. Where two fragments meet, a constant is per site, and is to be multiplied by both coverages. The adsorbate's atoms vibrate harmonically on a rigid slab, with imaginary modes and those under 50 cm⁻¹ raised to that, which understates the entropy of what is loosely bound.", "°C": [200, 300, 400], "forward": {"rev-vdW-DF2_zero_point_change_to_the_top_eV": -0.1, "rev-vdW-DF2_prefactor_over_the_top_at_300_°C_per_s": "2.3e+13", "log10_rate_constant_per_s": {"rev-vdW-DF2": [-3.4, -0.4, 1.7], "r²SCAN+rVV10": [-4.5, -1.3, 1.0], "optB88-vdW": [-3.4, -0.4, 1.7], "RPBE": [-3.3, -0.3, 1.8], "range": [1.2, 1.0, 0.8], "range_without_RPBE": [1.1, 0.9, 0.7]}}, "backward": {"rev-vdW-DF2_zero_point_change_to_the_top_eV": -0.02, "rev-vdW-DF2_prefactor_over_the_top_at_300_°C_per_s": "1.1e+13", "log10_rate_constant_per_s": {"rev-vdW-DF2": [-5.9, -2.5, -0.2], "r²SCAN+rVV10": [-8.1, -4.4, -1.8], "optB88-vdW": [-5.0, -1.8, 0.4], "RPBE": [-5.5, -2.2, 0.1], "range": [3.1, 2.6, 2.2], "range_without_RPBE": [3.1, 2.6, 2.2]}}}, "in_rev-vdW-DF2": {"apart": {"CCHC(C)CHC*": "C to 3 Ru; C to 1 Ru (×3); C to 4 Ru (×2)", "C*": "C to 5 Ru", "CCHCCHC*": "C to 4 Ru (×2); C to 1 Ru (×2); C to 2 Ru"}, "along_the_path": {"before": {"eV_against_the_top_on_the_structures_mesh": -1.64, "parting_C4–C5_Å": 1.47, "bonded": "C to 3 Ru; C to 1 Ru (×3); C to 4 Ru (×2)"}, "top": {"eV_against_the_top_on_the_structures_mesh": 0.0, "parting_C4–C5_Å": 2.19, "bonded": "C to 3 Ru; C to 1 Ru (×2); C to 4 Ru (×2)"}, "after": {"eV_against_the_top_on_the_structures_mesh": -0.39, "parting_C4–C5_Å": 2.91, "bonded": "C to 3 Ru; C to 1 Ru (×2); C to 2 Ru; C to 5 Ru; C to 4 Ru"}}, "at_the_top": {"bonds_to_the_slab_Å": {"C1–Ru(s)": [2.0, 2.05, 2.09], "C2–Ru(s)": [2.28], "C4–Ru(s)": [2.08], "C5–Ru(s)": [2.02, 2.02, 2.04, 2.1], "C8–Ru(s)": [2.13, 2.14, 2.15, 2.26]}, "own_bonds_Å": {"C1–C2": 1.46, "C2–H3": 1.1, "C2–C4": 1.45, "C4–C6": 1.4, "C6–H7": 1.1, "C6–C8": 1.48}, "bader_charge_e": -1.77, "bader_charges_e": {"C1": -0.48, "C2": -0.05, "H3": 0.07, "C4": -0.19, "C5": -0.64, "C6": 0.0, "H7": 0.07, "C8": -0.55}, "work_function_eV": {"clean": 5.2, "with_it": 4.79}, "d_band_centre_of_the_bonded_atoms_when_clean_eV": -1.38, "largest_move_of_a_slab_atom_Å": 0.18, "wavenumbers_cm-1": "409i 140 233 277 331 381 396 400 450 489 535 545 567 591 748 796 949 1001 1079 1156 1228 1356 2993 3016", "structure_Å": "C1 0.00 0.00 1.30; C2 -0.04 1.23 2.08; H3 0.56 1.33 2.99; C4 -1.03 2.22 1.73; C5 -2.55 1.16 0.58; C6 -1.59 3.47 2.04; H7 -1.33 4.09 2.92; C8 -2.48 3.96 0.97; Ru(s) -1.24 -0.16 -0.27; Ru(s) 1.04 1.28 0.07; Ru(s) 0.94 -1.49 0.17; Ru(s) -1.25 2.55 -0.31; Ru(s) -3.88 2.60 0.08; Ru(s) -3.94 -0.19 0.02; Ru(s) -1.27 5.27 -0.22; Ru(s) -3.89 5.29 0.10"}}, "run_times": ["a search for a fragment's poses with the learned potential PET-MAD (64 atoms): 451 s on 16 vCPUs (AMD EPYC).", "a search for a step's saddles with the learned potential PET-MAD (64 atoms): 483 s on 16 vCPUs (AMD EPYC).", "rev-vdW-DF2 search for a saddle and its ends in our DFT code, with the learned potential PET-MAD choosing the steps (64 atoms): 459 s on 16 vCPUs (Intel Xeon).", "rev-vdW-DF2 relaxation of a slab in our DFT code (56 atoms): 27 s on 16 vCPUs (AMD EPYC).", "rev-vdW-DF2 single point on a slab in our DFT code, with a search for lower electronic states, 3 runs (56 to 64 atoms): 19 to 223 s each on 16 vCPUs (AMD EPYC).", "r²SCAN+rVV10 single point on a slab in our DFT code, with a search for lower electronic states, 2 runs (56 to 64 atoms): 134 to 309 s each on 16 vCPUs (AMD EPYC, Intel Xeon).", "optB88-vdW single point on a slab in our DFT code, with a search for lower electronic states, 2 runs (56 to 64 atoms): 41 to 45 s each on 16 vCPUs (AMD EPYC).", "RPBE single point on a slab in our DFT code, with a search for lower electronic states, 2 runs (56 to 64 atoms): 65 to 114 s each on 16 vCPUs (AMD EPYC, Intel Xeon).", "searches for saddles and their ends with a learned potential, and not DFT (64 atoms): 17 s on one shared H100.", "rev-vdW-DF2 force constants of an adsorbate by finite differences in our DFT code, 2 runs (64 atoms): 296 to 340 s each on 16 vCPUs (AMD EPYC, Intel Xeon)."]}